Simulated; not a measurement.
{"formula": "Rb2BaPb2S4", "space_group": "C2/m", "property": "Bader charges", "method": {"name": "r²SCAN+rVV10, with Bader's analysis of the density", "program": "our DFT code", "known_error": "In our tests on over 100 crystals, our DFT code's and VASP's mean charges of an element differed by 0.01 e in the median, and by about 0.3 e at most, in perchlorates, where our DFT code's match a calculation with all the electrons."}, "notes": ["Sites are numbered by element in the order of the structure's list, and are given only where an element's atoms differ by 0.05 e or more.", "A Bader charge is not an oxidation state: in a salt it's usually smaller, and in an alloy it also counts how the atoms share the space.", "Our own script averages the atoms' charges, and gives any maximum of the density on a bond between two like atoms of a non-metal or metalloid to those atoms.", "The values leave out spin–orbit coupling.", "The remaining notes are on the crystal's structure and ground state.", "With spin–orbit coupling a gap in r²SCAN+rVV10 is usually too narrow, so it needn't be nearer the real one than the gap without."], "caution": "The crystal's structure or ground state is in some doubt; see the notes after the results.", "structure": {"cell": {"a": 18.451, "b": 4.222, "c": 8.503, "beta": 118.49}, "sites": [["Rb", "4i", 0.1138, 0, 0.5411], ["Ba", "2a", 0, 0, 0], ["Pb", "4i", 0.3093, 0, 0.9513], ["S", "4i", 0.1893, 0, 0.2515], ["S", "4i", 0.4585, 0, 0.2215]], "relaxed_in": "r²SCAN+rVV10", "starting_structure": "a calculated one from the Alexandria database"}, "values": {"mean_charges_e": {"Rb": 0.82, "Ba": 1.44, "Pb": 0.76, "S": -1.15}, "charges_of_unlike_sites_e": {"S1": -1.09, "S2": -1.22}, "mean_basin_volumes_Å3": {"Rb": 29.7, "Ba": 26.4, "Pb": 28.2, "S": 37.2}}, "ground_state": {"method": "r²SCAN+rVV10", "program": "our DFT code", "energy_above_hull_meV_per_atom": 45, "magnetic_order": "none"}, "notes_on_the_results": {"notes": ["The remaining notes are on the crystal's structure and ground state.", "Spin–orbit coupling narrows the gap in r²SCAN+rVV10 little, if at all. In our tests on such compounds of Pb, Bi or Po, that gap was typically 20 to 30% narrower than HSE06's, which may itself be too wide."]}, "run_times": {"this_property": ["Our DFT code, r²SCAN+rVV10 single point with Bader charges (9 atoms, 135 k-points): 31 s on 4 vCPUs (Intel Xeon)."]}}